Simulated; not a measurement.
{"formula": "Ni2PdPt9", "space_group": "P4/mmm", "property": "band gap", "method": {"name": "HSE06, without phonons or spin–orbit coupling", "program": "dft", "known_error": "In our tests HSE06 closed several narrow gaps, of up to 0.3 eV, and an optical one of 0.75 eV. A zero can also be false where the real crystal has a lower symmetry."}, "notes": ["The remaining notes are on the crystal's structure and ground state.", "r²SCAN can give a metal moments that are too large, or that the real one lacks, and can choose the wrong order."], "caution": "The crystal's structure or ground state is in some doubt; see the notes after the results.", "values": {"band_gap_eV": 0.0}, "structure": {"cell": {"a": 3.884, "c": 11.648}, "sites": [["Ni", "2g", 0, 0, 0.3338], ["Pd", "1a", 0, 0, 0], ["Pt", "1c", 0.5, 0.5, 0], ["Pt", "2e", 0, 0.5, 0.5], ["Pt", "2h", 0.5, 0.5, 0.3367], ["Pt", "4i", 0, 0.5, 0.1732]], "relaxed_in": "r²SCAN", "starting_structure": "a calculated one from the Alexandria database"}, "ground_state": {"method": "r²SCAN", "program": "dft", "energy_above_hull_meV_per_atom": 0, "band_gap_eV": 0.0, "band_gap_with_spin_orbit_eV": 0.0, "magnetic_order": "ferromagnetic", "kind_of_order_is_decided_in_this_method": false}, "notes_on_the_results": {"notes": ["Neither spin has a gap at the Fermi level in HSE06.", "The remaining notes are on the crystal's structure and ground state.", "A distortion to a lower symmetry shifts atoms by up to 0.02 Å, which is averaged out in the structure that is given."]}, "run_times": {"this_property": ["HSE06 single point with band energies (12 atoms, 96 k-points, bands at 6 k-points, spin-polarised): 14 min on 16 vCPUs (AMD EPYC).", "HSE06 single point (12 atoms, 96 k-points, spin-polarised): 21 min on 16 vCPUs (AMD EPYC).", "Together these used 9.2 vCPU-hours."]}}